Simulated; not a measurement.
{"formula": "Ba2Sc2O5", "space_group": "Pbam", "property": "shifts of the vibrations at Γ with pressure", "method": {"name": "harmonic modes at Γ, from force constants by perturbation theory in r²SCAN, in cells with 2% less and more volume, with the shape and atoms relaxed", "program": "The DFT code, with our own scripts for the modes and their slopes", "known_error": "In our tests on 14 insulators without moments, half of 62 measured slopes, all under 10 cm⁻¹ per GPa, were met within 0.4, and nine in ten within 1.1."}, "notes": ["A Grüneisen parameter is −d ln ν/d ln V, and a slope is that times the frequency over the bulk modulus, both at zero pressure and 0 K.", "In our tests, two codes' Grüneisen parameters differed by up to 0.15 for lines above 170 cm⁻¹, and mostly by up to 0.4 for those from 90 to 150, and none under 90 was compared. For a line near 90 cm⁻¹ that pressure softens fast, they were −5.9 and −4.4.", "Polar modes are taken at their transverse frequencies.", "The remaining notes are on the crystal's structure and ground state.", "The gap in r²SCAN is typically 20 to 30% too narrow, by our tests."], "structure": {"cell": {"a": 5.967, "b": 11.808, "c": 3.996}, "sites": [["Ba", "4g", 0.2344, 0.1264, 0], ["Sc", "4h", 0.2364, 0.8674, 0.5], ["O", "2b", 0, 0, 0.5], ["O", "4g", 0.1928, 0.4013, 0], ["O", "4h", 0.0202, 0.742, 0.5]], "relaxed_in": "r²SCAN", "starting_structure": "a calculated one from the Materials Project"}, "values": {"highest_mode_slope_cm-1_per_GPa": 5.4, "highest_mode_gruneisen_parameter": 0.81, "least_gruneisen_parameter_of_modes_from_50_cm-1": -0.1, "modes": [{"frequency_cm-1": 72, "symmetry": "Ag", "allowed_in": "Raman", "gruneisen_parameter": 1.8, "slope_cm-1_per_GPa": 1.2, "kinetic_energy_and_motion": "Ba 83%"}, {"frequency_cm-1": 77, "symmetry": "B2g", "allowed_in": "Raman", "gruneisen_parameter": 1.1, "slope_cm-1_per_GPa": 0.8, "kinetic_energy_and_motion": "Ba 83%"}, {"frequency_cm-1": 83, "symmetry": "B2u", "allowed_in": "infrared", "gruneisen_parameter": 2.4, "slope_cm-1_per_GPa": 1.8, "kinetic_energy_and_motion": "Ba 90%"}, {"frequency_cm-1": 87, "symmetry": "Au", "allowed_in": "neither Raman nor infrared", "gruneisen_parameter": 1.9, "slope_cm-1_per_GPa": 1.5, "kinetic_energy_and_motion": "Ba 93%"}, {"frequency_cm-1": 94, "symmetry": "B3g", "allowed_in": "Raman", "gruneisen_parameter": 2.3, "slope_cm-1_per_GPa": 2.0, "kinetic_energy_and_motion": "Ba 100%"}, {"frequency_cm-1": 96, "symmetry": "B1g", "allowed_in": "Raman", "gruneisen_parameter": 2.6, "slope_cm-1_per_GPa": 2.3, "kinetic_energy_and_motion": "Ba 95%"}, {"frequency_cm-1": 98, "symmetry": "Ag", "allowed_in": "Raman", "gruneisen_parameter": 2.2, "slope_cm-1_per_GPa": 2.0, "kinetic_energy_and_motion": "Ba 92%"}, {"frequency_cm-1": 100, "symmetry": "B3u", "allowed_in": "infrared", "gruneisen_parameter": 2.5, "slope_cm-1_per_GPa": 2.2, "kinetic_energy_and_motion": "Ba 93%"}, {"frequency_cm-1": 121, "symmetry": "B1g", "allowed_in": "Raman", "gruneisen_parameter": 1.5, "slope_cm-1_per_GPa": 1.7, "kinetic_energy_and_motion": "Ba 98%"}, {"frequency_cm-1": 142, "symmetry": "B2u", "allowed_in": "infrared", "gruneisen_parameter": 3.8, "slope_cm-1_per_GPa": 4.9, "kinetic_energy_and_motion": "O 49%, Ba 33%, Sc 19%"}, {"frequency_cm-1": 142, "symmetry": "B3u", "allowed_in": "infrared", "gruneisen_parameter": 3.2, "slope_cm-1_per_GPa": 4.3, "kinetic_energy_and_motion": "O 41%, Ba 37%, Sc 22%"}, {"frequency_cm-1": 158, "symmetry": "B1u", "allowed_in": "infrared", "gruneisen_parameter": 2.5, "slope_cm-1_per_GPa": 3.7, "kinetic_energy_and_motion": "Ba 38%, O 34%, Sc 28%"}, {"frequency_cm-1": 159, "symmetry": "B2g", "allowed_in": "Raman", "gruneisen_parameter": 1.7, "slope_cm-1_per_GPa": 2.5, "kinetic_energy_and_motion": "Sc 46%, O 37%, Ba 17%"}, {"frequency_cm-1": 162, "symmetry": "B3u", "allowed_in": "infrared", "gruneisen_parameter": 2.5, "slope_cm-1_per_GPa": 3.7, "kinetic_energy_and_motion": "O 90%"}, {"frequency_cm-1": 173, "symmetry": "Ag", "allowed_in": "Raman", "gruneisen_parameter": 3.18, "slope_cm-1_per_GPa": 5.1, "kinetic_energy_and_motion": "O 71%, Sc 16%"}, {"frequency_cm-1": 180, "symmetry": "Au", "allowed_in": "neither Raman nor infrared", "gruneisen_parameter": 0.79, "slope_cm-1_per_GPa": 1.3, "kinetic_energy_and_motion": "Sc 51%, O 42%"}, {"frequency_cm-1": 194, "symmetry": "B2u", "allowed_in": "infrared", "gruneisen_parameter": 1.6, "slope_cm-1_per_GPa": 2.9, "kinetic_energy_and_motion": "O 88%"}, {"frequency_cm-1": 196, "symmetry": "B1g", "allowed_in": "Raman", "gruneisen_parameter": 1.48, "slope_cm-1_per_GPa": 2.7, "kinetic_energy_and_motion": "Sc 61%, O 38%"}, {"frequency_cm-1": 202, "symmetry": "B3g", "allowed_in": "Raman", "gruneisen_parameter": -0.1, "slope_cm-1_per_GPa": -0.2, "kinetic_energy_and_motion": "Sc 81%, O 19%"}, {"frequency_cm-1": 205, "symmetry": "B2u", "allowed_in": "infrared", "gruneisen_parameter": 1.75, "slope_cm-1_per_GPa": 3.3, "kinetic_energy_and_motion": "O 68%, Sc 24%"}, {"frequency_cm-1": 205, "symmetry": "Ag", "allowed_in": "Raman", "gruneisen_parameter": 1.29, "slope_cm-1_per_GPa": 2.5, "kinetic_energy_and_motion": "O 68%, Sc 27%"}, {"frequency_cm-1": 232, "symmetry": "B3u", "allowed_in": "infrared", "gruneisen_parameter": 1.53, "slope_cm-1_per_GPa": 3.3, "kinetic_energy_and_motion": "O 85%"}, {"frequency_cm-1": 246, "symmetry": "Au", "allowed_in": "neither Raman nor infrared", "gruneisen_parameter": 1.46, "slope_cm-1_per_GPa": 3.3, "kinetic_energy_and_motion": "O 80%, Sc 20%"}, {"frequency_cm-1": 254, "symmetry": "B1g", "allowed_in": "Raman", "gruneisen_parameter": 1.91, "slope_cm-1_per_GPa": 4.5, "kinetic_energy_and_motion": "O 66%, Sc 33%"}, {"frequency_cm-1": 254, "symmetry": "B3g", "allowed_in": "Raman", "gruneisen_parameter": 1.39, "slope_cm-1_per_GPa": 3.3, "kinetic_energy_and_motion": "O 98%"}, {"frequency_cm-1": 263, "symmetry": "B3u", "allowed_in": "infrared", "gruneisen_parameter": 1.4, "slope_cm-1_per_GPa": 3.4, "kinetic_energy_and_motion": "Sc 51%, O 49%"}, {"frequency_cm-1": 272, "symmetry": "Ag", "allowed_in": "Raman", "gruneisen_parameter": 1.5, "slope_cm-1_per_GPa": 3.8, "kinetic_energy_and_motion": "O 69%, Sc 29%"}, {"frequency_cm-1": 299, "symmetry": "B1u", "allowed_in": "infrared", "gruneisen_parameter": 0.96, "slope_cm-1_per_GPa": 2.6, "kinetic_energy_and_motion": "O 98%"}, {"frequency_cm-1": 301, "symmetry": "B2g", "allowed_in": "Raman", "gruneisen_parameter": 0.56, "slope_cm-1_per_GPa": 1.6, "kinetic_energy_and_motion": "O 71%, Sc 29%"}, {"frequency_cm-1": 304, "symmetry": "B1u", "allowed_in": "infrared", "gruneisen_parameter": 0.65, "slope_cm-1_per_GPa": 1.8, "kinetic_energy_and_motion": "O 61%, Sc 39%"}, {"frequency_cm-1": 306, "symmetry": "B2u", "allowed_in": "infrared", "gruneisen_parameter": 1.18, "slope_cm-1_per_GPa": 3.3, "kinetic_energy_and_motion": "O 50%, Sc 49%"}, {"frequency_cm-1": 314, "symmetry": "Au", "allowed_in": "neither Raman nor infrared", "gruneisen_parameter": 0.8, "slope_cm-1_per_GPa": 2.3, "kinetic_energy_and_motion": "O 87%"}, {"frequency_cm-1": 319, "symmetry": "B1g", "allowed_in": "Raman", "gruneisen_parameter": 1.01, "slope_cm-1_per_GPa": 3.0, "kinetic_energy_and_motion": "O 94%"}, {"frequency_cm-1": 321, "symmetry": "B3u", "allowed_in": "infrared", "gruneisen_parameter": 0.17, "slope_cm-1_per_GPa": 0.5, "kinetic_energy_and_motion": "O 56%, Sc 43%"}, {"frequency_cm-1": 362, "symmetry": "Ag", "allowed_in": "Raman", "gruneisen_parameter": 0.51, "slope_cm-1_per_GPa": 1.7, "kinetic_energy_and_motion": "O 58%, Sc 40%"}, {"frequency_cm-1": 366, "symmetry": "B2u", "allowed_in": "infrared", "gruneisen_parameter": 0.42, "slope_cm-1_per_GPa": 1.4, "kinetic_energy_and_motion": "Sc 56%, O 42%"}, {"frequency_cm-1": 379, "symmetry": "Ag", "allowed_in": "Raman", "gruneisen_parameter": 0.87, "slope_cm-1_per_GPa": 3.0, "kinetic_energy_and_motion": "Sc 48%, O 48%"}, {"frequency_cm-1": 399, "symmetry": "B2u", "allowed_in": "infrared", "gruneisen_parameter": 0.97, "slope_cm-1_per_GPa": 3.6, "kinetic_energy_and_motion": "O 98%"}, {"frequency_cm-1": 402, "symmetry": "B1g", "allowed_in": "Raman", "gruneisen_parameter": 0.59, "slope_cm-1_per_GPa": 2.2, "kinetic_energy_and_motion": "Sc 60%, O 36%"}, {"frequency_cm-1": 412, "symmetry": "B3u", "allowed_in": "infrared", "gruneisen_parameter": 0.98, "slope_cm-1_per_GPa": 3.7, "kinetic_energy_and_motion": "O 88%"}, {"frequency_cm-1": 439, "symmetry": "B2g", "allowed_in": "Raman", "gruneisen_parameter": 2.3, "slope_cm-1_per_GPa": 9.3, "kinetic_energy_and_motion": "O 86%; stretches Sc–O"}, {"frequency_cm-1": 439, "symmetry": "B3g", "allowed_in": "Raman", "gruneisen_parameter": 2.28, "slope_cm-1_per_GPa": 9.3, "kinetic_energy_and_motion": "O 83%, Sc 17%; stretches Sc–O"}, {"frequency_cm-1": 445, "symmetry": "B1g", "allowed_in": "Raman", "gruneisen_parameter": 0.59, "slope_cm-1_per_GPa": 2.4, "kinetic_energy_and_motion": "O 79%, Sc 20%"}, {"frequency_cm-1": 452, "symmetry": "B1u", "allowed_in": "infrared", "gruneisen_parameter": 2.11, "slope_cm-1_per_GPa": 8.8, "kinetic_energy_and_motion": "O 89%; stretches Sc–O"}, {"frequency_cm-1": 453, "symmetry": "Au", "allowed_in": "neither Raman nor infrared", "gruneisen_parameter": 2.11, "slope_cm-1_per_GPa": 8.9, "kinetic_energy_and_motion": "O 88%; stretches Sc–O"}, {"frequency_cm-1": 478, "symmetry": "B2u", "allowed_in": "infrared", "gruneisen_parameter": 1.35, "slope_cm-1_per_GPa": 6.0, "kinetic_energy_and_motion": "O 91%; stretches Sc–O"}, {"frequency_cm-1": 556, "symmetry": "B3u", "allowed_in": "infrared", "gruneisen_parameter": 1.06, "slope_cm-1_per_GPa": 5.5, "kinetic_energy_and_motion": "O 87%; stretches Sc–O"}, {"frequency_cm-1": 559, "symmetry": "Ag", "allowed_in": "Raman", "gruneisen_parameter": 0.98, "slope_cm-1_per_GPa": 5.0, "kinetic_energy_and_motion": "O 78%, Sc 22%; stretches Sc–O"}, {"frequency_cm-1": 587, "symmetry": "B3u", "allowed_in": "infrared", "gruneisen_parameter": 1.08, "slope_cm-1_per_GPa": 5.9, "kinetic_energy_and_motion": "O 80%, Sc 19%; stretches Sc–O"}, {"frequency_cm-1": 699, "symmetry": "B2u", "allowed_in": "infrared", "gruneisen_parameter": 0.84, "slope_cm-1_per_GPa": 5.4, "kinetic_energy_and_motion": "O 92%; stretches Sc–O"}, {"frequency_cm-1": 724, "symmetry": "B1g", "allowed_in": "Raman", "gruneisen_parameter": 0.81, "slope_cm-1_per_GPa": 5.4, "kinetic_energy_and_motion": "O 85%; stretches Sc–O"}], "bulk_modulus_GPa": 108, "percent_change_of_axes_for_1_percent_of_volume": {"a": 0.37, "b": 0.37, "c": 0.26}}, "ground_state": {"method": "r²SCAN", "program": "dft", "energy_above_hull_meV_per_atom": 18, "magnetic_order": "none"}, "notes_on_the_results": {"notes": ["A separate calculation of its harmonic spectrum, by frozen waves, found no imaginary mode at its own wavevectors."]}, "run_times": {"this_property": ["r²SCAN relaxation in a fixed cell, 8 runs (18 atoms, 140 k-points): from 10 s (2 steps) to 22 s (5 steps) on 16 vCPUs (AMD EPYC), summing to 2.0 min.", "r²SCAN DFPT Γ-point phonons with their ground state, 3 runs (18 atoms, 32 k-points): 20 to 27 s each on 16 vCPUs (AMD EPYC), summing to 72 s.", "Together these used 51 vCPU-minutes."]}}